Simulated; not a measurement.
{"formula": "Tl3CuMn2Cl8", "space_group": "P-3m1", "property": "refractive index and optical absorption", "method": {"name": "r²SCAN+U+rVV10 by independent particles, moved to HSE06's gap, without excitons, local fields, phonons or spin–orbit coupling", "program": "dft", "known_error": "We have no test on magnets, and in our tests on 54 other crystals with direct gaps over 1.2 eV, it missed the refractive index measured below the gap by 3% on average."}, "notes": ["In a magnet one shift for all transitions is crude, and those within an ion's own shell, which colour many such crystals, are missing. If p, d or f levels of Tl form a band edge, spin–orbit coupling mixes them, which can brighten a weak or forbidden transition, though not one that parity forbids, and can shrink the spread between polarisations.", "Spin–orbit coupling, which is left out, narrows the band gap by an estimated 0.43 eV, and may move the onsets by as much. A solar cell's efficiency could be far from this one.", "The onsets share the error of HSE06's gap. In our tests on 44 magnetic insulators of 3d metals, HSE06 missed the measured gap, mostly an edge of absorption, by 0.7 eV on average, and was usually too wide.", "The remaining notes are on the crystal's structure and ground state.", "r²SCAN binds monovalent Cu in halides too weakly against divalent Cu and the metal, by 0.3 to 0.5 eV for each Cu atom in our tests against measurement. So it makes the real CuCl, CuBr and CuI unstable, and halides with less Cu too stable.", "In our tests on five chlorides and bromides, the gap in r²SCAN with a U was up to 1.5 eV too narrow.", "With spin–orbit coupling a gap in r²SCAN+U+rVV10 is usually too narrow, so it needn't be nearer the real one than the gap without.", "r²SCAN+U+rVV10 can choose the wrong magnetic order, or give one to a crystal that really has none."], "caution": "Some of these results are doubtful; see the notes after them.", "values": {"refractive_index_at_long_wavelengths": 1.91, "electronic_permittivity": 3.64, "refractive_index_at_589_nm": 1.96, "refractive_index_at_589_nm_by_polarisation": {"across c": 1.92, "along c": 2.02}, "birefringence_at_long_wavelengths": 0.092, "birefringence_at_589_nm": 0.103, "abbe_number": 26, "onset_of_direct_absorption_at_1_per_μm_eV": 3.74, "onset_above_band_gap_eV": 0.16, "onset_of_direct_absorption_at_10_per_μm_eV": 4.71, "direct_absorption_at_589_nm_per_μm": 0, "efficiency_of_an_ideal_solar_cell_0.5_μm_thick_by_direct_absorption_percent": 0.6}, "structure": {"cell": {"a": 6.969, "c": 8.931}, "sites": [["Tl", "1a", 0, 0, 0], ["Tl", "2d", "1/3", "2/3", 0.3903], ["Cu", "1b", 0, 0, 0.5], ["Mn", "2d", "1/3", "2/3", 0.7996], ["Cl", "2d", "1/3", "2/3", 0.0575], ["Cl", "6i", 0.1586, 0.8414, 0.6803]], "relaxed_in": "r²SCAN+U+rVV10 (U = 1.7 eV on Mn)", "starting_structure": "a calculated one from the Alexandria database"}, "ground_state": {"method": "r²SCAN+U+rVV10", "program": "dft", "energy_above_hull_meV_per_atom": 106, "magnetic_order": "antiferromagnetic"}, "notes_on_the_results": {"notes": ["Every transition is moved up by 1.33 eV, which makes the least direct gap 3.58 eV, as in HSE06. That is also its band gap.", "The transition across r²SCAN+U+rVV10's least direct gap is weak: its Kane energy 2|p|²/m is 0.04 eV, as a mean over polarisations (0.05 across c and 0.00 along c). The first transition at that point whose mean Kane energy is 1 eV or more lies 2.60 eV higher.", "Some polarisation reaches 1 per μm at 3.63 eV, and at 3.76 eV all of them do, a spread of 0.13 eV. By axis, it is first reached at 3.67 eV across c and 3.76 eV along c. In between, the strongest absorption falls back to 1.2 per μm, at 3.72 eV.", "Up to 11 eV, the mean ε₂, smoothed by 0.1 eV, has peaks of 0.92 at 4.8 eV and 6.4 at 7.6 eV.", "The order of its spins splits polarisations that the given structure makes alike, so the spread of the onsets is unsure, and the birefringence may owe something to that order.", "The remaining notes are on the crystal's structure and ground state.", "The ground state's band edges weren't searched for again with spin–orbit coupling, so its gap with that may be too wide."]}, "run_times": {"this_property": ["HSE06 single point with band energies (28 atoms, 12 k-points, bands at 10 k-points, spin-polarised): 2.3 min on 32 vCPUs (Intel Xeon).", "r²SCAN+U+rVV10 single point with independent-particle optics (28 atoms, 72 k-points, 298 bands, k·p interpolation between the k-points, spin-polarised): 4.5 min on 16 vCPUs (Intel Xeon).", "r²SCAN+U+rVV10 single point with independent-particle optics (28 atoms, 72 k-points, 1 k-point for the optics, 70 empty bands, spin-polarised): 2.1 min on 16 vCPUs (Intel Xeon).", "Together these used 3.0 vCPU-hours."]}}